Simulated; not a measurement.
{"formula": "WTeO6", "space_group": "P2_1/c", "property": "band gap", "method": {"name": "HSE06, without phonons or spin–orbit coupling, but for the values that name the coupling", "program": "dft", "known_error": "In our tests on 25 oxides of early transition metals to which it gave 2 to 4 eV, HSE06 missed the measured gap, mostly an edge of absorption, by 0.4 eV on average, and was usually too wide."}, "notes": ["The change that spin–orbit coupling makes to the gap is from HSE06 made self-consistent with it."], "values": {"band_gap_eV": 3.34, "gap_type": "direct", "valence_top_at": "Γ", "conduction_bottom_at": "Γ", "least_direct_gap_eV": 3.34, "band_gap_with_spin_orbit_eV": 3.33, "gap_type_with_spin_orbit": "indirect, but nearly direct", "least_direct_gap_with_spin_orbit_eV": 3.34}, "structure": {"cell": {"a": 5.104, "b": 5.261, "c": 8.939, "beta": 124.81}, "sites": [["W", "2a", 0, 0, 0], ["Te", "2d", 0.5, 0, 0.5], ["O", "4e", 0.1543, 0.0154, 0.2499], ["O", "4e", 0.2486, 0.7044, 0.0481], ["O", "4e", 0.347, 0.203, 0.0471]], "relaxed_in": "r²SCAN", "starting_structure": "a calculated one from the Materials Project"}, "ground_state": {"method": "r²SCAN", "program": "dft", "energy_above_hull_meV_per_atom": 25, "band_gap_eV": 2.37, "band_gap_with_spin_orbit_eV": 2.36, "magnetic_order": "none"}, "run_times": {"this_property": ["HSE06 single point with band energies (16 atoms, 60 k-points, bands at 6 k-points): 37 s on 16 vCPUs (Intel Xeon).", "HSE06 single point (16 atoms, 24 k-points): 22 s on 16 vCPUs (Intel Xeon).", "HSE06+SOC single point (16 atoms, 24 k-points): 46 s on 16 vCPUs (AMD EPYC).", "Together these used 28 vCPU-minutes."]}}